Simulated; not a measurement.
{"material": "amorphous SiO₂/largely crystalline HfO₂ with an oxide layer of Nd, at 3.6×10¹⁴ cations/cm²", "family": "thinner and thicker dipole layers between amorphous silica and largely crystalline hafnia", "design": {"dopant": "Nd", "codopant": null, "share": 50, "cations": 4}, "added_cations_1e14_per_cm2": {"Nd": 3.63}, "method": "Learned potentials made this structure. NEP89 quenched the two films, and PET-MAD relaxed them, and then, with every mass set to 25 u, melted the middle of the stack at 5000 K, held it at 3200 K for 4.5 ps, cooled it to 1400 K in 9 ps and then to 100 K, and relaxed it. r²SCAN in our DFT code at 500 eV (PAW, Γ point, dipole correction) then relaxed it for up to 12 steps, towards 0.12 eV/Å. Atoms tagged 0 stayed where the potentials put them, and those tagged 2 moved as one body. The undoped stacks' and crystalline oxides' values were calculated beforehand in our DFT code, with the same PAW files. A threshold shift is the vacuum step of a blank, which is the same stack with a layer of HfO₂, less this stack's. The learned potential is poor for open 4f shells, so it melted La in place of Nd, and only the DFT relaxation tells the two apart. There Nd is trivalent, with its 4f electrons held in the core, so their levels are left out of the gap. The blank's layer has as many cations as this one. What HSE06 adds to the blank is taken from a blank with eight. No cell was tested for whether bonds still join the silica to the hafnia.", "check_against_measurements": "At this dose the method failed its check. With La, Al and Y, mean shifts from the blank were 0.165 V off, where predicting no shift gives 0.166, though the three came out in the measured order. From the stack with no layer, which wasn't the check's zero, they were 0.05 V off. The measured values were interpolated or scaled from other doses, and the other elements and quantities are unchecked at this one. No measured shift was compared for Nd.", "limits": "There is no silicon channel, gate metal or fixed charge, and the layer was put at the interface by hand. The potentials have no explicit long-range electrostatics. PET-MAD's energies favour large dipoles more than r²SCAN's do, so it probably exaggerates differences between layers. The slab's free faces can set its gap. The melt's height is fixed by an assumed volume for each oxide, which the added thickness mostly repeats.", "note": "This is one small glass. Its step scatters from glass to glass by 0.6 to 1.2 V, depending on the layer, so only the mean of many is a prediction. A state's shares are as our DFT code divides it among the atoms, and another division would give other shares.", "caution": "Some of these results are doubtful; see the notes after them.", "zero_of_the_shifts": "The blank only adds HfO₂ to HfO₂, which should shift nothing, yet its vacuum step lies 0.21 ± 0.05 V from that of the stack with no layer, for an unknown cause. So the zero of these shifts is unsure by about that much, and those from the blank were mostly more negative than the measured ones.", "threshold_shift_of_all_cells_V": {"mean": -0.3, "standard_error": 0.073, "cells": 127, "mean_from_the_stack_with_no_layer": -0.086}, "r2SCAN": {"vacuum_step_hafnia_less_silica_eV": -0.875, "slab_gap_eV": 4.292, "highest_filled_state_shares": {"Si": 0.0, "O": 0.95, "Hf": 0.04, "Nd": 0.01}, "lowest_empty_state_shares": {"Si": 0.0, "O": 0.43, "Hf": 0.57, "Nd": 0.0}, "threshold_shift_V": -0.838, "largest_force_left_eV_per_angstrom": 0.08, "dopants": {"Nd": {"effective_coordination_number": 5.19, "oxygen_bond_angstrom": 2.364, "share_of_its_oxygens_on_Si": 0.42, "share_of_its_oxygens_on_Hf": 0.63}}, "Si_O_Si_bridges": 43, "oxygens_on_one_Si": 10, "O_O_bonds": 0}, "structure_from_the_learned_potentials": {"cell_angstrom": [10.5, 10.5, 28.0], "elements": "Si O Si O O O O Si Si Si O Si Si O O O O O Si O O O Si Si O O Si O O Si Si O Si O O O O O Si O O Si O O O O O Si Si O O O O Si Si O O O O O O Si Si O O O O Si O Si O O O Hf Hf O Hf Hf O Hf Hf O O O O O O O O O Hf Hf Hf O O O O O O O Hf Hf Hf Hf O O O O Hf O O O Hf O O Hf O O O O O Hf O O O O O Hf O O O O Hf O Hf Hf Hf Hf O O O O O Hf Nd Nd O O Nd O Nd O O O", "tags": "1111100100001101100111010101011000010011100001010010110000011100101110112221112112112111112221111212111212121111121222121121221211121111121112211111111111", "positions_angstrom": [[6.463, 6.862, 9.87], [8.415, 9.575, 12.149], [1.736, 4.627, 10.725], [3.212, 1.619, 12.28], [7.28, 0.328, 10.088], [4.228, 0.771, 6.175], [3.615, 0.023, 8.529], [10.111, 6.37, 10.251], [8.544, 1.323, 6.29], [1.654, 8.799, 6.795], [7.317, 7.693, 6.272], [6.32, 3.353, 6.327], [7.833, 4.509, 11.093], [4.706, 3.913, 12.474], [10.498, 6.438, 8.716], [6.799, 5.785, 11.038], [9.201, 5.09, 10.472], [3.289, 8.769, 6.626], [4.272, 9.977, 7.144], [6.803, 8.329, 10.411], [0.531, 9.083, 12.352], [7.249, 6.029, 15.234], [1.027, 1.058, 6.006], [5.956, 3.035, 9.408], [3.034, 5.487, 8.192], [5.201, 2.163, 10.61], [7.544, 6.204, 6.914], [9.52, 7.768, 10.712], [8.376, 9.32, 8.155], [4.718, 2.31, 12.187], [4.119, 4.854, 13.645], [3.107, 3.1, 7.301], [0.102, 6.146, 7.136], [7.594, 2.522, 5.742], [7.888, 10.376, 5.875], [0.627, 1.301, 12.716], [9.104, 5.886, 6.607], [1.35, 9.315, 8.336], [1.696, 1.77, 11.611], [9.797, 10.344, 10.076], [0.938, 6.002, 11.129], [2.081, 4.222, 7.836], [1.308, 1.248, 7.612], [0.946, 4.78, 6.829], [2.177, 1.953, 5.228], [1.428, 3.381, 11.665], [8.712, 1.345, 7.935], [6.992, 9.692, 11.259], [7.343, 9.203, 6.875], [6.665, 4.953, 6.334], [5.458, 1.732, 13.536], [1.139, 9.95, 5.748], [5.839, 9.976, 12.305], [4.066, 5.546, 9.414], [8.544, 0.18, 9.059], [5.803, 9.532, 7.267], [6.145, 2.661, 7.805], [0.892, 7.412, 6.486], [7.179, 6.339, 8.493], [4.979, 6.263, 13.84], [1.396, 3.934, 9.279], [9.83, 9.254, 11.316], [2.012, 0.276, 8.723], [4.918, 3.121, 5.49], [3.232, 5.225, 10.754], [10.025, 1.533, 5.646], [1.78, 0.974, 10.182], [5.951, 6.938, 14.968], [5.128, 4.388, 9.229], [3.613, 2.255, 6.001], [4.86, 6.932, 9.559], [6.441, 8.436, 14.605], [2.065, 9.56, 20.923], [9.071, 7.888, 22.054], [0.332, 5.452, 20.445], [0.42, 6.356, 18.477], [9.078, 2.486, 19.812], [7.185, 0.19, 17.615], [9.08, 4.462, 20.951], [0.332, 3.098, 17.073], [3.682, 5.255, 16.778], [7.322, 6.643, 22.181], [5.601, 1.717, 17.783], [7.333, 1.011, 19.6], [5.569, 1.496, 21.628], [0.241, 1.578, 15.768], [4.226, 4.006, 15.051], [1.902, 4.426, 17.017], [3.794, 8.804, 18.792], [5.1, 6.932, 16.393], [3.812, 0.161, 21.46], [7.313, 0.16, 21.472], [5.568, 7.897, 22.047], [3.848, 6.201, 18.537], [7.227, 6.239, 18.462], [4.08, 0.978, 15.726], [8.876, 9.718, 17.052], [3.824, 9.083, 22.764], [1.893, 1.791, 17.848], [9.072, 1.492, 21.644], [0.225, 0.114, 17.382], [5.378, 10.194, 14.274], [3.81, 0.228, 17.702], [3.832, 5.455, 20.444], [7.241, 8.834, 18.706], [2.071, 1.496, 21.626], [9.198, 7.097, 16.598], [2.06, 6.989, 20.247], [7.482, 4.901, 16.874], [3.822, 1.022, 19.61], [5.471, 9.623, 17.2], [0.213, 6.887, 14.476], [2.083, 2.507, 19.826], [5.582, 4.469, 20.941], [9.262, 1.764, 17.857], [0.311, 0.158, 21.471], [5.562, 6.988, 20.241], [3.821, 6.641, 22.184], [5.501, 4.239, 17.132], [0.317, 9.078, 22.772], [2.232, 6.898, 16.484], [5.496, 7.81, 18.317], [7.311, 9.081, 22.772], [0.05, 4.144, 15.225], [2.081, 4.466, 20.942], [0.322, 6.637, 22.19], [7.341, 3.574, 19.313], [7.337, 5.453, 20.443], [0.345, 3.523, 19.322], [2.153, 9.776, 17.18], [8.075, 3.886, 12.529], [5.57, 9.561, 20.912], [5.604, 2.505, 15.809], [0.271, 8.908, 18.604], [0.346, 5.909, 16.246], [9.039, 7.886, 18.388], [5.588, 2.589, 19.797], [2.068, 7.892, 22.052], [0.386, 9.594, 15.429], [9.376, 4.543, 17.346], [0.305, 0.957, 19.664], [9.074, 6.985, 20.246], [9.065, 9.556, 20.926], [2.019, 7.863, 18.311], [9.258, 2.756, 14.017], [9.116, 8.552, 14.701], [7.451, 3.261, 15.613], [3.599, 9.316, 14.066], [2.077, 7.514, 13.376], [3.823, 3.54, 19.396], [1.963, 0.468, 14.517], [2.62, 5.349, 13.506], [7.406, 3.371, 10.009], [6.802, 0.672, 15.586]]}, "structure_after_r2SCAN": {"cell_angstrom": [10.5, 10.5, 28.0], "elements": "Si O Si O O O O Si Si Si O Si Si O O O O O Si O O O Si Si O O Si O O Si Si O Si O O O O O Si O O Si O O O O O Si Si O O O O Si Si O O O O O O Si Si O O O O Si O Si O O O Hf Hf O Hf Hf O Hf Hf O O O O O O O O O Hf Hf Hf O O O O O O O Hf Hf Hf Hf O O O O Hf O O O Hf O O Hf O O O O O Hf O O O O O Hf O O O O Hf O Hf Hf Hf Hf O O O O O Hf Nd Nd O O Nd O Nd O O O", "tags": "1111100100001101100111010101011000010011100001010010110000011100101110112221112112112111112221111212111212121111121222121121221211121111121112211111111111", "positions_angstrom": [[6.459, 6.819, 9.868], [8.414, 9.516, 12.134], [1.688, 4.598, 10.738], [3.091, 1.351, 12.231], [7.295, 0.319, 10.094], [4.228, 0.771, 6.175], [3.615, 0.023, 8.529], [10.024, 6.298, 10.222], [8.544, 1.323, 6.29], [1.654, 8.799, 6.795], [7.317, 7.693, 6.272], [6.32, 3.353, 6.327], [7.785, 4.452, 11.052], [4.459, 3.674, 12.148], [10.498, 6.438, 8.716], [6.764, 5.745, 11.047], [9.069, 5.033, 10.26], [3.289, 8.769, 6.626], [4.272, 9.977, 7.144], [6.861, 8.286, 10.337], [0.615, 9.005, 12.225], [7.018, 5.718, 14.758], [1.027, 1.058, 6.006], [5.844, 2.948, 9.4], [3.034, 5.487, 8.192], [5.062, 1.917, 10.436], [7.544, 6.204, 6.914], [9.468, 7.701, 10.726], [8.376, 9.32, 8.155], [4.585, 2.061, 12.012], [3.911, 4.605, 13.339], [3.107, 3.1, 7.301], [0.102, 6.146, 7.136], [7.594, 2.522, 5.742], [7.888, 10.376, 5.875], [0.449, 1.211, 12.529], [9.104, 5.886, 6.607], [1.35, 9.315, 8.336], [1.616, 1.702, 11.554], [9.793, 10.302, 10.063], [0.765, 5.867, 11.188], [2.081, 4.222, 7.836], [1.308, 1.248, 7.612], [0.946, 4.78, 6.829], [2.177, 1.953, 5.228], [1.506, 3.302, 11.632], [8.712, 1.345, 7.935], [6.997, 9.632, 11.201], [7.343, 9.203, 6.875], [6.665, 4.953, 6.334], [5.397, 1.556, 13.324], [1.139, 9.95, 5.748], [5.756, 9.851, 12.14], [4.024, 5.543, 9.445], [8.544, 0.18, 9.059], [5.803, 9.532, 7.267], [6.145, 2.661, 7.805], [0.892, 7.412, 6.486], [7.179, 6.339, 8.493], [4.747, 6.028, 13.414], [1.393, 3.927, 9.273], [9.843, 9.194, 11.28], [2.012, 0.276, 8.723], [4.918, 3.121, 5.49], [3.111, 5.374, 10.765], [10.025, 1.533, 5.646], [1.713, 0.968, 10.125], [5.722, 6.636, 14.564], [4.992, 4.295, 9.323], [3.613, 2.255, 6.001], [4.864, 6.899, 9.559], [6.257, 8.134, 14.265], [1.871, 9.126, 20.509], [8.877, 7.455, 21.639], [0.138, 5.018, 20.031], [0.257, 5.912, 18.054], [8.879, 2.046, 19.408], [6.984, -0.201, 17.228], [8.886, 4.029, 20.536], [0.176, 2.635, 16.709], [3.483, 4.872, 16.378], [7.128, 6.21, 21.767], [5.406, 1.336, 17.41], [7.141, 0.583, 19.2], [5.375, 1.063, 21.214], [0.071, 1.103, 15.411], [4.147, 3.718, 14.695], [1.727, 4.01, 16.614], [3.571, 8.428, 18.379], [4.881, 6.584, 15.988], [3.618, -0.273, 21.046], [7.119, -0.273, 21.058], [5.374, 7.463, 21.633], [3.628, 5.825, 18.125], [7.044, 5.844, 18.085], [3.862, 0.671, 15.337], [8.619, 9.213, 16.597], [3.63, 8.649, 22.349], [1.768, 1.386, 17.46], [8.878, 1.059, 21.229], [-0.032, -0.386, 16.921], [5.165, 9.896, 14.072], [3.563, -0.121, 17.287], [3.638, 5.022, 20.029], [7.002, 8.442, 18.313], [1.877, 1.063, 21.211], [8.871, 6.529, 16.259], [1.866, 6.556, 19.832], [7.366, 4.626, 16.429], [3.632, 0.611, 19.214], [5.246, 9.257, 16.752], [-0.137, 6.423, 14.147], [1.903, 2.08, 19.435], [5.388, 4.035, 20.526], [9.057, 1.271, 17.454], [0.117, -0.275, 21.056], [5.368, 6.555, 19.827], [3.627, 6.208, 21.77], [5.377, 3.926, 16.768], [0.123, 8.645, 22.358], [2.006, 6.52, 16.031], [5.252, 7.438, 17.918], [7.117, 8.648, 22.358], [-0.138, 3.66, 14.887], [1.887, 4.033, 20.528], [0.128, 6.204, 21.776], [7.155, 3.134, 18.946], [7.143, 5.019, 20.029], [0.155, 3.076, 18.919], [1.93, 9.379, 16.763], [8.155, 3.844, 12.456], [5.376, 9.128, 20.497], [5.471, 2.217, 15.472], [0.031, 8.443, 18.177], [0.128, 5.427, 15.879], [8.766, 7.444, 18.003], [5.393, 2.175, 19.398], [1.874, 7.458, 21.638], [0.178, 9.073, 15.024], [9.203, 4.084, 16.994], [0.128, 0.515, 19.253], [8.88, 6.552, 19.831], [8.871, 9.122, 20.512], [1.804, 7.451, 17.902], [9.034, 2.294, 13.747], [8.799, 8.019, 14.422], [7.315, 2.934, 15.268], [3.422, 8.946, 13.834], [1.834, 7.221, 13.406], [3.63, 3.138, 18.971], [1.719, 0.026, 14.145], [2.397, 5.056, 13.444], [7.258, 3.272, 10.073], [6.658, 0.354, 15.259]]}, "notes_on_the_results": {"known_limit": "Where our DFT code holds a lanthanide's 4f shell in the core, it uses pslibrary's PAW files with an added f projector. That projector was set by agreement with VASP, so a repeat in VASP isn't wholly independent. "}, "run_times": ["melt and quench of 2 cells with the learned potential PET-MAD, 64 runs (154 atoms): 2,499 to 5,071 s each on 4 vCPUs (AMD EPYC, Intel Xeon).", "r²SCAN relaxation in our DFT code, 127 runs (154 atoms): 107 to 627 s each on 16 vCPUs (AMD EPYC, Intel Xeon).", "HSE06 single point in our DFT code, 4 runs (154 atoms): 523 to 857 s each on 16 vCPUs (AMD EPYC, Intel Xeon)."]}